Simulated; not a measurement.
{"formula": "Mn6NiGaN2", "space_group": "Fm-3m", "property": "optical response and colour of a metal", "method": {"name": "r²SCAN", "program": "dft", "known_error": "In our tests on 21 metals, its reflectance near 633 nm missed the measured one by 4 percentage points in the median, but by 19 to 28 in copper, TiN and AuAl₂, and in an earlier test by 38 in VN."}, "notes": ["The spectrum is that of independent particles, without local fields or spin–orbit coupling. The free electrons' damping isn't calculated, but taken as 0.1 eV. The transitions between bands are smeared by 0.1 eV, and their lifetimes, which would smooth peaks and dips, are left out.", "A reflectance is a flat surface's at normal incidence, and the colour is that of its mirror reflection in daylight. They and ε are means over polarisations. The film is free-standing and has that mean ε, and the sunlight is AM1.5G. The sphere is far smaller than the wavelength, and a value for a range is a mean over photon energy.", "These are the figures of the magnetic order that is given, and can change much with that order. The plasma energy and colour can be far off if the moments are false.", "The lowest plasmon is taken as the first energy at which ε₁ rises through zero with an ε₂ under 2, or under 5 if that zero is sharp. The strongest peak of energy loss can lie far higher. Over 8 eV ε₁ often grazes zero, so the plasmon can be many eV wide, and another zero could have counted. Its energy hasn't been tested against measurement.", "The remaining notes are on the crystal's structure and ground state.", "r²SCAN can give a metal moments that are too large, or that the real one lacks, and can choose the wrong order.", "r²SCAN's large moments on Mn made several metals' volumes over 5% too large in our tests."], "values": {"unscreened_plasma_energy_of_free_electrons_eV": 3.01, "lowest_plasmon_eV": 14.9, "interband_onset_eV": null, "reflectance_percent": {"450 nm": 47, "550 nm": 46, "633 nm": 45, "650 nm": 44}, "permittivity_at_633_nm": {"ε1": 8.9, "ε2": 17}, "interband_ε2": {"0.5 eV": 31, "0.75 eV": 29, "1 eV": 21, "1.25 eV": 17, "1.5 eV": 17, "2 eV": 17, "3 eV": 13, "5 eV": 9.0}, "colour_CIELAB": {"L*": 74, "a*": 1, "b*": 0, "C*": 1}, "sunlight_absorbed_by_an_opaque_piece_percent": 52, "daylight_through_a_10_nm_film_percent": 27, "absorption_of_a_small_sphere_in_water_um2_per_um3": {"400 to 700 nm": 14, "700 to 1350 nm": 6.3}, "mean_interband_ε2_from_800_to_2500_nm": 22}, "structure": {"cell": {"a": 7.853}, "sites": [["Mn", "24d", 0, 0.25, 0.25], ["Ni", "4a", 0, 0, 0], ["Ga", "4b", 0.5, 0.5, 0.5], ["N", "8c", 0.25, 0.25, 0.25]], "relaxed_in": "r²SCAN", "starting_structure": "a calculated one, made by putting other elements into a structure from the Materials Project or the Crystallography Open Database and relaxing it with the learned potential PET-OMat"}, "ground_state": {"method": "r²SCAN", "program": "dft", "energy_above_hull_meV_per_atom": 23, "magnetic_order": "ferromagnetic"}, "notes_on_the_results": {"notes": ["The mean ε₁ first rises through zero at 0.87 eV, but with an ε₂ of 25 that is too damped to count as a plasmon. The lowest zero that is sharp, or has little loss, is the plasmon at 14.90 eV.", "Up to 8 eV, the mean ε₂ of the transitions between bands has local peaks of 16 at 3.8 eV and 7.9 at 5.9 eV. It is already over 1 at 0.3 eV, the lowest energy that is looked at, so no onset is given. A clear window, in which it stays under 1 just above the plasmon, is looked for only where the plasmon lies under 5 eV.", "The absorption of a small sphere of it in water has no strong, clear peak between 0.5 and 5 eV, but rises to 58 μm² per μm³ by 5 eV. The sphere's plasmon needs ε₁ near −3.5 and a small ε₂."]}, "run_times": {"this_property": ["r²SCAN single point with independent-particle optics (10 atoms, 1,024 k-points, 152 bands, k·p interpolation between the k-points, spin-polarised): 2.9 min on 4 vCPUs (AMD EPYC)."]}}